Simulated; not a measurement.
{"material": "amorphous SiO₂/largely crystalline HfO₂ with an oxide layer of 75% Pm and 25% Lu", "family": "dipole layers between amorphous silica and largely crystalline hafnia", "design": {"dopant": "Pm", "codopant": "Lu", "share": 25}, "added_cations_1e14_per_cm2": {"Lu": 1.81, "Pm": 5.44}, "method": "Learned potentials made this structure. NEP89 quenched the two films, and PET-MAD relaxed them, and then, with every mass set to 25 u, melted the middle of the stack at 5000 K, held it at 3200 K for 4.5 ps, cooled it to 1400 K in 9 ps and then to 100 K, and relaxed it. r²SCAN in our DFT code at 500 eV (PAW, Γ point, dipole correction) then relaxed it for up to 12 steps, towards 0.12 eV/Å. Atoms tagged 0 stayed where the potentials put them, and those tagged 2 moved as one body. The undoped stacks' and crystalline oxides' values were calculated beforehand in our DFT code, with the same PAW files. A threshold shift is the vacuum step of a blank, which is the same stack with a layer of HfO₂, less this stack's. The learned potential is poor for open 4f shells, so it melted La in place of Pm, and only the DFT relaxation tells the two apart. There Pm is trivalent, with its 4f electrons held in the core, so their levels are left out of the gap.", "check_against_measurements": "This method missed its check: for six elements, differences between mean shifts were 0.32 V off, where 0.25 was allowed and predicting no change gives 0.44. That supports a large change's direction, and not its size. The other quantities are unchecked. No measured shift was compared for Lu. No measured shift was compared for Pm.", "limits": "There is no silicon channel, gate metal or fixed charge, and the layer was put at the interface by hand. The potentials have no explicit long-range electrostatics. PET-MAD's energies favour large dipoles more than r²SCAN's do, so it probably exaggerates differences between layers. The slab's free faces can set its gap. The melt's height is fixed by an assumed volume for each oxide, which the added thickness mostly repeats.", "note": "This is one small glass. Its step scatters from glass to glass by 0.6 to 1.2 V, depending on the layer, so only the mean of many is a prediction. A state's shares are as our DFT code divides it among the atoms, and another division would give other shares.", "caution": "Some of these results are doubtful; see the notes after them.", "zero_of_the_shifts": "The blank only adds HfO₂ to HfO₂, which should shift nothing, yet its vacuum step lies 0.26 ± 0.05 V from that of the stack with no layer, for an unknown cause. So the zero of these shifts is unsure by about that much, and those from the blank were mostly more negative than the measured ones.", "threshold_shift_of_all_cells_V": {"mean": -0.465, "standard_error": 0.071, "cells": 128, "mean_from_the_stack_with_no_layer": -0.201}, "r2SCAN": {"vacuum_step_hafnia_less_silica_eV": -1.584, "slab_gap_eV": 4.262, "highest_filled_state_shares": {"Si": 0.03, "O": 0.89, "Hf": 0.0, "Pm": 0.0, "Lu": 0.07}, "lowest_empty_state_shares": {"Si": 0.0, "O": 0.42, "Hf": 0.56, "Pm": 0.02, "Lu": 0.0}, "threshold_shift_V": -0.042, "largest_force_left_eV_per_angstrom": 0.101, "dopants": {"Lu": {"effective_coordination_number": 5.37, "oxygen_bond_angstrom": 2.222, "share_of_its_oxygens_on_Si": 0.9, "share_of_its_oxygens_on_Hf": 0.3}, "Pm": {"effective_coordination_number": 6.24, "oxygen_bond_angstrom": 2.429, "share_of_its_oxygens_on_Si": 0.5, "share_of_its_oxygens_on_Hf": 0.67}}, "Si_O_Si_bridges": 38, "oxygens_on_one_Si": 20, "O_O_bonds": 0}, "structure_from_the_learned_potentials": {"cell_angstrom": [10.5, 10.5, 29.0], "elements": "Si Si O O Si O O Si O Si Si Si O O O O Si Si O O O O Si O O O O O Si O Si O O O O O Si O Si O Si O O O O O O O O O Si O Si Si Si Si O Si O O O O O Si Si O O O O O O Si O O O O O O Hf O O O O O Hf O O Hf O Hf O O Hf O O O Hf Hf O Hf Hf O O Hf O O O O Hf Hf O Hf Hf Hf O O O O Hf O O O O O O O Hf O Hf Hf O O Hf O O O O Hf Hf Hf O Hf O O O O Pm O O O O O Lu Lu Pm O O Pm O Pm Pm O O Pm", "tags": "10011110111001011101001010100101101010011100011111101000111000010011101011221221211222222111112112122221121222212121111222111111212221212121112211111111111111111111", "positions_angstrom": [[7.372, 4.797, 14.074], [10.06, 7.42, 6.14], [2.42, 7.739, 7.279], [3.681, 7.898, 9.544], [2.49, 3.502, 14.876], [0.716, 3.433, 9.36], [6.57, 5.483, 10.029], [6.4, 3.985, 6.687], [6.318, 0.364, 10.794], [4.033, 8.437, 15.435], [8.787, 2.354, 10.818], [7.18, 6.887, 5.834], [9.618, 8.591, 7.192], [0.245, 10.386, 15.562], [2.889, 2.609, 8.203], [2.127, 1.429, 10.384], [1.243, 2.783, 10.755], [7.908, 4.929, 9.279], [6.654, 5.325, 5.744], [1.234, 9.456, 12.98], [2.307, 5.9, 5.483], [6.117, 7.909, 5.104], [6.607, 6.16, 11.478], [0.992, 3.598, 6.677], [4.15, 4.207, 9.825], [8.722, 7.001, 5.275], [3.038, 6.425, 11.816], [6.251, 1.048, 8.251], [8.091, 9.01, 7.557], [7.958, 6.782, 17.787], [3.432, 8.661, 8.129], [1.987, 3.653, 11.854], [3.051, 9.829, 15.412], [0.709, 1.144, 8.124], [8.464, 3.78, 10.243], [4.889, 4.062, 7.256], [9.506, 6.512, 11.039], [2.571, 5.163, 7.957], [4.986, 8.916, 5.729], [0.816, 9.862, 10.211], [1.661, 0.313, 9.204], [8.018, 6.92, 11.746], [0.806, 8.001, 5.236], [0.138, 6.085, 6.901], [6.625, 2.439, 6.106], [6.205, 0.365, 13.366], [8.507, 1.285, 9.66], [10.334, 7.871, 11.224], [10.302, 2.256, 11.438], [9.032, 6.106, 9.499], [3.86, 7.668, 11.159], [2.778, 10.134, 8.122], [0.175, 9.388, 11.678], [1.266, 2.675, 8.012], [3.678, 4.028, 8.323], [6.469, 0.862, 6.626], [5.467, 7.285, 11.555], [6.338, 1.353, 12.116], [8.688, 3.805, 13.999], [7.447, 4.266, 7.886], [7.717, 10.283, 6.57], [4.834, 8.659, 7.335], [3.55, 8.438, 5.042], [7.166, 0.405, 9.431], [1.484, 5.181, 6.732], [7.299, 7.582, 7.32], [10.283, 5.378, 11.816], [7.725, 9.432, 9.066], [9.389, 10.148, 12.324], [5.354, 0.035, 5.701], [5.014, 2.25, 12.138], [2.321, 7.546, 5.664], [2.077, 1.96, 14.405], [9.526, 5.008, 16.405], [3.574, 4.369, 23.907], [6.019, 7.863, 23.955], [5.032, 8.656, 14.197], [6.339, 6.111, 22.143], [7.456, 0.863, 22.422], [7.725, 6.361, 14.459], [3.618, 6.108, 21.946], [1.331, 2.784, 18.578], [10.132, 4.927, 18.899], [8.873, 9.611, 21.946], [7.456, 4.362, 22.429], [8.827, 7.864, 23.903], [3.573, 0.864, 23.898], [2.208, 7.86, 22.424], [6.014, 0.859, 23.947], [8.674, 6.099, 19.641], [5.302, 9.439, 19.379], [4.454, 3.943, 19.451], [8.76, 9.59, 19.773], [1.161, 4.484, 14.955], [8.821, 0.865, 23.899], [10.402, 2.607, 16.482], [3.57, 5.829, 19.745], [10.121, 6.111, 23.532], [5.266, 6.545, 19.163], [2.208, 4.362, 22.429], [4.872, 9.609, 23.526], [6.338, 2.613, 22.14], [1.093, 9.612, 22.144], [0.874, 4.318, 17.147], [2.256, 9.427, 18.166], [6.018, 4.358, 23.958], [7.579, 7.893, 20.231], [8.866, 2.616, 21.946], [4.87, 6.11, 23.534], [2.204, 0.863, 22.427], [3.617, 2.619, 21.948], [6.195, 8.028, 18.302], [7.459, 7.861, 22.428], [1.142, 8.606, 14.904], [1.088, 6.111, 22.137], [2.187, 0.821, 20.407], [7.797, 0.86, 20.312], [7.899, 2.692, 17.978], [2.898, 2.661, 19.813], [8.825, 4.369, 23.904], [3.62, 9.609, 21.942], [1.087, 2.612, 22.137], [2.603, 7.818, 20.186], [6.686, 4.12, 15.383], [2.168, 4.449, 20.43], [4.011, 1.276, 18.743], [8.987, 10.348, 16.661], [0.028, 7.094, 14.304], [10.12, 9.61, 23.533], [8.391, 3.271, 16.146], [0.769, 7.859, 23.954], [0.764, 0.863, 23.956], [4.87, 2.612, 23.533], [7.687, 9.557, 18.047], [0.768, 4.359, 23.954], [7.727, 4.394, 20.258], [3.577, 7.862, 23.897], [3.466, 9.815, 19.745], [10.118, 2.612, 23.531], [1.231, 7.745, 18.522], [8.322, 1.297, 15.493], [9.044, 6.891, 15.934], [6.344, 9.61, 22.135], [8.867, 6.113, 21.946], [2.774, 7.417, 15.098], [2.721, 3.347, 16.493], [9.634, 2.661, 19.65], [9.957, 0.202, 18.491], [2.159, 5.98, 18.156], [3.647, 9.137, 11.74], [3.474, 4.304, 13.92], [7.804, 2.084, 12.089], [4.115, 4.189, 11.87], [1.388, 5.673, 13.121], [10.093, 1.639, 13.848], [8.352, 8.821, 15.491], [6.416, 5.001, 12.664], [7.218, 8.786, 13.443], [4.899, 8.182, 16.769], [3.676, 0.22, 13.179], [6.139, 2.359, 19.312], [0.204, 7.933, 16.765], [10.09, 7.87, 19.624], [1.945, 1.033, 16.908]]}, "structure_after_r2SCAN": {"cell_angstrom": [10.5, 10.5, 29.0], "elements": "Si Si O O Si O O Si O Si Si Si O O O O Si Si O O O O Si O O O O O Si O Si O O O O O Si O Si O Si O O O O O O O O O Si O Si Si Si Si O Si O O O O O Si Si O O O O O O Si O O O O O O Hf O O O O O Hf O O Hf O Hf O O Hf O O O Hf Hf O Hf Hf O O Hf O O O O Hf Hf O Hf Hf Hf O O O O Hf O O O O O O O Hf O Hf Hf O O Hf O O O O Hf Hf Hf O Hf O O O O Pm O O O O O Lu Lu Pm O O Pm O Pm Pm O O Pm", "tags": "10011110111001011101001010100101101010011100011111101000111000010011101011221221211222222111112112122221121222212121111222111111212221212121112211111111111111111111", "positions_angstrom": [[7.144, 4.81, 13.807], [10.06, 7.42, 6.14], [2.42, 7.739, 7.279], [3.686, 7.856, 9.504], [2.309, 3.444, 14.792], [0.659, 3.432, 9.336], [6.499, 5.71, 9.796], [6.4, 3.985, 6.687], [6.279, 0.294, 10.765], [3.687, 8.351, 15.126], [8.635, 2.442, 10.836], [7.18, 6.887, 5.834], [9.618, 8.591, 7.192], [-0.097, 10.426, 15.324], [2.889, 2.609, 8.203], [2.01, 1.426, 10.413], [1.133, 2.8, 10.756], [7.855, 4.999, 9.24], [6.654, 5.325, 5.744], [1.036, 9.613, 12.836], [2.307, 5.9, 5.483], [6.117, 7.909, 5.104], [6.51, 6.257, 11.287], [0.992, 3.598, 6.677], [4.184, 4.2, 9.811], [8.722, 7.001, 5.275], [3.089, 6.428, 11.787], [6.251, 1.048, 8.251], [8.091, 9.01, 7.557], [7.589, 6.708, 17.466], [3.432, 8.661, 8.129], [1.903, 3.703, 11.804], [2.727, 9.757, 15.215], [0.709, 1.144, 8.124], [8.233, 3.886, 10.344], [4.889, 4.062, 7.256], [9.463, 6.517, 10.984], [2.571, 5.163, 7.957], [4.986, 8.916, 5.729], [0.67, 9.873, 10.102], [1.628, 0.305, 9.194], [7.95, 6.935, 11.632], [0.806, 8.001, 5.236], [0.138, 6.085, 6.901], [6.625, 2.439, 6.106], [5.99, 0.32, 13.308], [8.436, 1.39, 9.646], [10.294, 7.874, 11.155], [10.164, 2.336, 11.442], [9.048, 6.096, 9.434], [3.803, 7.731, 11.126], [2.778, 10.134, 8.122], [-0.008, 9.432, 11.545], [1.266, 2.675, 8.012], [3.678, 4.028, 8.323], [6.469, 0.862, 6.626], [5.458, 7.463, 11.494], [6.183, 1.303, 12.068], [8.48, 3.86, 13.761], [7.447, 4.266, 7.886], [7.717, 10.283, 6.57], [4.834, 8.659, 7.335], [3.55, 8.438, 5.042], [7.164, 0.413, 9.427], [1.484, 5.181, 6.732], [7.299, 7.582, 7.32], [10.242, 5.399, 11.768], [7.767, 9.455, 9.069], [9.158, 10.123, 12.173], [5.354, 0.035, 5.701], [4.829, 2.158, 12.055], [2.321, 7.546, 5.664], [1.851, 1.915, 14.282], [9.26, 5.02, 16.146], [3.096, 4.345, 23.539], [5.541, 7.84, 23.587], [4.742, 8.689, 13.972], [5.861, 6.088, 21.775], [6.978, 0.84, 22.055], [7.407, 6.385, 14.201], [3.14, 6.084, 21.579], [0.839, 2.668, 18.308], [9.682, 4.795, 18.658], [8.394, 9.587, 21.578], [6.978, 4.339, 22.061], [8.348, 7.84, 23.536], [3.095, 0.84, 23.53], [1.729, 7.837, 22.057], [5.536, 0.835, 23.58], [8.253, 6.038, 19.312], [4.877, 9.292, 19.02], [4.035, 3.945, 19.15], [8.261, 9.573, 19.418], [1.03, 4.495, 14.823], [8.342, 0.842, 23.531], [10.103, 2.58, 16.087], [3.134, 5.814, 19.406], [9.642, 6.087, 23.164], [4.87, 6.44, 18.86], [1.729, 4.339, 22.061], [4.394, 9.585, 23.158], [5.86, 2.59, 21.773], [0.614, 9.588, 21.777], [0.539, 4.294, 16.947], [1.832, 9.485, 17.862], [5.54, 4.335, 23.59], [7.127, 7.844, 19.88], [8.388, 2.593, 21.579], [4.392, 6.086, 23.166], [1.726, 0.84, 22.059], [3.139, 2.596, 21.58], [5.787, 7.906, 17.97], [6.981, 7.837, 22.06], [0.827, 8.66, 14.66], [0.61, 6.087, 21.77], [1.749, 0.806, 20.051], [7.299, 0.861, 19.946], [7.539, 2.667, 17.667], [2.498, 2.627, 19.463], [8.346, 4.345, 23.536], [3.142, 9.585, 21.574], [0.609, 2.588, 21.769], [2.17, 7.808, 19.85], [6.408, 4.108, 15.071], [1.732, 4.419, 20.055], [3.742, 1.248, 18.557], [8.587, 10.33, 16.349], [-0.238, 7.112, 14.091], [9.641, 9.587, 23.166], [8.094, 3.267, 15.855], [0.291, 7.835, 23.586], [0.285, 0.84, 23.588], [4.391, 2.588, 23.166], [7.259, 9.482, 17.674], [0.289, 4.336, 23.587], [7.224, 4.338, 19.901], [3.098, 7.838, 23.529], [3.092, 9.832, 19.402], [9.64, 2.588, 23.164], [0.807, 7.797, 18.242], [8.017, 1.309, 15.179], [8.746, 6.889, 15.642], [5.865, 9.586, 21.767], [8.388, 6.09, 21.578], [2.429, 7.37, 14.658], [2.428, 3.236, 16.422], [9.176, 2.57, 19.317], [9.489, 0.224, 18.214], [1.686, 5.998, 17.824], [3.448, 9.206, 11.604], [3.414, 4.183, 13.933], [7.643, 2.056, 12.074], [4.038, 4.168, 11.859], [1.354, 5.761, 13.07], [9.867, 1.612, 13.716], [8.031, 8.814, 15.153], [6.229, 5.017, 12.378], [6.925, 8.762, 13.174], [4.465, 7.96, 16.467], [3.523, 0.216, 13.118], [5.775, 2.508, 19.029], [-0.194, 8.04, 16.495], [9.639, 7.847, 19.292], [1.491, 1.031, 16.632]]}, "notes_on_the_results": {"known_limit": "Where our DFT code holds a lanthanide's 4f shell in the core, it uses pslibrary's PAW files with an added f projector. That projector was set by agreement with VASP, so a repeat in VASP isn't wholly independent. "}, "run_times": ["melt and quench of 2 cells with the learned potential PET-MAD, 64 runs (164 atoms): 3,929 to 6,379 s each on 4 vCPUs (AMD EPYC).", "r²SCAN relaxation in our DFT code, 128 runs (164 atoms): 197 to 1,053 s each on 16 vCPUs (AMD EPYC, Intel Xeon).", "HSE06 single point in our DFT code, 4 runs (164 atoms): 778 to 956 s each on 16 vCPUs (AMD EPYC, Intel Xeon)."]}